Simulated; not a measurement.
{"formula": "CsCdScSe3", "space_group": "P2_1/m", "property": "spin–orbit splittings at the band edges", "method": {"name": "r²SCAN with spin–orbit coupling", "program": "dft", "known_error": "In our tests on 11 semiconductors with no atom heavier than tellurium, r²SCAN's split-off energies were typically 5% under the measured ones (in Carrier and Wei, arXiv:cond-mat/0403409), while its gaps are usually too narrow, and its spin splittings have had only one test against measurement (Sakano et al., arXiv:1205.3005)."}, "notes": ["The bands, and so the gap, were made self-consistent with spin–orbit coupling, with no atom moved.", "The crystal has an inversion, which with time reversal keeps every level twofold, so no band's spins are split.", "Coordinates of k are in the reciprocal axes of the conventional cell.", "The remaining notes are on the crystal's structure and ground state.", "The gap in r²SCAN+rVV10 is typically 20 to 30% too narrow, by our tests."], "structure": {"cell": {"a": 9.13, "b": 4.105, "c": 10.36, "beta": 111.99}, "sites": [["Cs", "2e", 0.2333, 0.25, 0.2555], ["Cd", "2e", 0.0813, 0.25, 0.6176], ["Sc", "2e", 0.6679, 0.25, 0.1248], ["Se", "2e", 0.1275, 0.25, 0.8782], ["Se", "2e", 0.5191, 0.25, 0.8549], ["Se", "2e", 0.7685, 0.25, 0.4389]], "relaxed_in": "r²SCAN+rVV10", "starting_structure": "a calculated one from the Alexandria database"}, "values": {"r²SCAN_gap_without_the_coupling_eV": 2.09, "r²SCAN_gap_with_the_coupling_eV": 1.98, "valence_top_at": "Γ", "conduction_bottom_at": "zone-boundary point k = (0, 0, 0.5)", "valence_split_off_energy_eV": 0.33, "valence_spin_splitting_meV": 0, "valence_spin_splitting_coefficient_α_eV_Å": 0, "conduction_spin_splitting_meV": 0, "conduction_spin_splitting_coefficient_α_eV_Å": 0}, "ground_state": {"method": "r²SCAN+rVV10", "program": "dft", "energy_above_hull_meV_per_atom": 42, "magnetic_order": "none"}, "notes_on_the_results": {"notes": ["Without the coupling, the valence edge at Γ has three levels within 273 meV. With it, the second pair of levels there lies 144 meV lower than the first, and the third 472 meV lower. That fits one threefold level which the crystal field has split, with a split-off energy of 330 meV, though the levels' orbitals weren't examined.", "Without the coupling, the conduction edge isn't a threefold level that lies clear of the other bands, so it gets no split-off energy."]}, "run_times": {"this_property": ["r²SCAN single point, 2 runs (12 atoms): 10 s (32 k-points) and 27 s (120 k-points) on 4 vCPUs (Intel Xeon).", "r²SCAN single point with band energies (12 atoms, 32 k-points, bands at 69 k-points): 16 s on 16 vCPUs (Intel Xeon).", "r²SCAN single point with band energies (12 atoms, 32 k-points, bands at 20 k-points): 17 s on 4 vCPUs (Intel Xeon).", "r²SCAN+SOC single point with band energies (12 atoms, 32 k-points, with a search for the band edges over many further k-points): 21 s on 16 vCPUs (Intel Xeon).", "Together these used 13 vCPU-minutes."]}}